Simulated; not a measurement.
{"formula": "Bi2SeS2", "space_group": "Immm", "property": "effective masses", "method": {"name": "r²SCAN+rVV10 without spin–orbit coupling or phonons, as the bare bands' conductivity masses, averaged over each edge's carriers at 300 K", "program": "The DFT code and BoltzTraP2 26.3.1", "known_error": "In our tests on two lead chalcogenides, of whose gaps spin–orbit coupling takes much, masses without it were about four times the measured ones or more."}, "notes": ["A carrier's mass is the harmonic mean over directions.", "The distance to the next band is the least at one k-point, among the states within 0.1 eV of the edge.", "Coordinates of k are in the reciprocal axes of the conventional cell.", "The remaining notes are on the crystal's structure and ground state.", "The ground state's two gaps alone don't show whether spin–orbit coupling has inverted the bands.", "Without spin–orbit coupling, the gap in r²SCAN+rVV10 of a compound of Pb, Bi or Po can be far wider than the real one, as it is in PbTe and Bi₂Te₃.", "With spin–orbit coupling a gap in r²SCAN+rVV10 is usually too narrow, unless the bands are inverted, so it needn't be nearer the real one than the gap without."], "caution": "Some of these results are doubtful; see the notes after them.", "values": {"electron_mass_mₑ": 0.19, "electron_masses_by_direction_mₑ": {"along b": 0.15, "along a": 0.16, "along c": 0.34}, "electron_density_of_states_mass_mₑ": 0.7, "effective_density_of_conduction_states_at_300_K_per_cm3": 1.5e+19, "conduction_bottom_at": "zone-boundary point k = (0.5, 0.5, 0)", "distance_to_the_next_conduction_band_eV": 0.35, "hole_mass_mₑ": 0.3, "hole_masses_by_direction_mₑ": {"along b": 0.13, "along c": 0.79, "along a": 0.84}, "hole_density_of_states_mass_mₑ": 0.92, "effective_density_of_valence_states_at_300_K_per_cm3": 2.2e+19, "valence_top_at": "near k = (0.01, 0.58, 0.01)", "distance_to_the_next_valence_band_eV": 0.57}, "structure": {"cell": {"a": 4.083, "b": 5.559, "c": 12.976}, "sites": [["Bi", "4i", 0, 0, 0.1607], ["Se", "2b", 0, 0.5, 0.5], ["S", "4j", 0.5, 0, 0.3082]], "relaxed_in": "r²SCAN+rVV10", "starting_structure": "a calculated one from the Alexandria database"}, "ground_state": {"method": "r²SCAN+rVV10", "program": "dft", "energy_above_hull_meV_per_atom": 81, "magnetic_order": "none"}, "notes_on_the_results": {"notes": ["Spin–orbit coupling, which is left out, takes much of HSE06's gap, so the real masses may be far from these, and even several times lighter.", "Spin–orbit coupling may invert these bands, which would make these masses false.", "The remaining notes are on the crystal's structure and ground state.", "Another structure of this formula, one built by analogy with a form of Bi₂Te₂Se, in space group R-3m, lies 39 meV per atom below the crystal."]}, "run_times": {"this_property": ["r²SCAN+rVV10 single point with band energies, 2 runs (5 atoms, 64 k-points): 6 s (bands at 1 k-point) and 7 s (bands at 77 k-points) on 4 vCPUs (AMD EPYC).", "r²SCAN+rVV10 single point with band energies, 4 runs (5 atoms, 64 k-points): from 7 s (bands at 282 k-points) to 9 s (bands at 320 k-points) on 16 vCPUs (AMD EPYC), summing to 31 s.", "BoltzTraP2, band interpolation and Boltzmann transport (5 atoms, 3 bands, 576 irreducible k-points): 6 s on 4 vCPUs (AMD EPYC).", "Together these used 9.5 vCPU-minutes."]}}